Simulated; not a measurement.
{"formula": "Tl3Cd2Cl7", "space_group": "Pbam", "property": "relaxed structure and formation energy", "method": {"name": "r²SCAN+rVV10", "program": "our DFT code"}, "notes": ["A learned potential took the relaxation's first steps, and DFT finished it. No distortion of lower symmetry was looked for, except any that an order of spins or orbitals brings, so the crystal may be unstable against one.", "The values with spin–orbit coupling rest on a further run, with no atom moved. All the others leave it out. In our tests on six compounds, our DFT code and VASP differed by 0.01 eV per atom on average in the coupling's effect on the formation energy.", "The hull is built from a list of measured and predicted phases of these elements, in the same method. Most of those were relaxed by a learned potential and then loosely by DFT, which in a few left the potential's cell as it was.", "Without spin–orbit coupling, which lowers free atoms of Tl, Pb, Bi and Po, the cohesive energy is too high.", "A label such as Tl1 counts that element's sites, in the structure's order.", "The formation energy is relative to hcp Tl, hcp Cd and Cl₂ molecules.", "Our list of phases has no other structure of this formula, so none was compared.", "Without spin–orbit coupling, the gap in r²SCAN+rVV10 of a halide of Tl or Pb is typically about 10% too narrow."], "values": {"formation_energy_eV_per_atom": -1.312, "energy_above_hull_meV_per_atom": 41, "cohesive_energy_eV_per_atom": 2.89, "band_gap_eV": 2.79, "gap_is_direct": false, "least_direct_gap_eV": 2.95, "density_g_per_cm3": 5.4, "volume_Å3_per_atom": 27.84, "magnetic_order": "none", "formation_energy_with_spin_orbit_eV_per_atom": -1.265, "band_gap_with_spin_orbit_eV": 2.78, "least_direct_gap_with_spin_orbit_eV": 2.95, "dimensions_of_bonding": 3, "is_polar": false, "nearest_neighbours_Å": {"Cd–Cl": 2.49, "Tl–Cl": 3.11}, "neighbours": {"Tl1": "8 Cl (4 at 3.30 and 4 at 3.33 Å) [TlCl₈ cube]", "Tl2": "8 Cl at 3.11 to 3.37 Å", "Cd": "5 Cl at 2.49 to 2.75 Å [CdCl₅ trigonal bipyramid]", "Cl1": "2 Cd at 2.75 Å (180° apart) and 4 Tl at 3.33 Å", "Cl2": "2 Cd at 2.55 Å (113° apart) and 2 Tl at 3.24 and 3.37 Å", "Cl3 and Cl4": "1 Cd at 2.49 to 2.59 Å and 4 Tl at 3.11 to 3.33 Å"}, "lowest_mixture_of_other_formulas": [{"formula": "TlCdCl3", "space_group": "Pnma", "share_of_atoms": 0.833, "formation_energy_eV_per_atom": -1.38, "structure_is_from": "the Materials Project"}, {"formula": "TlCl", "space_group": "Pm-3m", "share_of_atoms": 0.167, "formation_energy_eV_per_atom": -1.214, "structure_is_from": "the Materials Project"}], "energy_above_that_mixture_meV_per_atom": 41}, "structure": {"cell": {"a": 11.822, "b": 13.324, "c": 4.241}, "sites": [["Tl", "2a", 0, 0, 0], ["Tl", "4g", 0.1219, 0.3405, 0], ["Cd", "4h", 0.207, 0.5945, 0.5], ["Cl", "2d", 0, 0.5, 0.5], ["Cl", "4g", 0.1506, 0.6875, 0], ["Cl", "4h", 0.0917, 0.1717, 0.5], ["Cl", "4h", 0.2003, 0.9267, 0.5]], "relaxed_in": "r²SCAN+rVV10", "before_relaxation": {"source": "a guess, made by putting other elements into another crystal's structure, and relaxing or resizing it with learned potentials", "space_group": "Pbam", "cell": {"a": 12.086, "b": 13.725, "c": 4.2}, "sites": [["Tl", "2a", 0, 0, 0], ["Tl", "4g", 0.1233, 0.3335, 0], ["Cd", "4h", 0.2041, 0.5895, 0.5], ["Cl", "2d", 0, 0.5, 0.5], ["Cl", "4g", 0.1497, 0.6839, 0], ["Cl", "4h", 0.097, 0.1652, 0.5], ["Cl", "4h", 0.2049, 0.9272, 0.5]]}}, "notes_on_the_results": {"notes": ["Through its 8 Cl, Tl1 shares faces with 2 Tl, edges with 4 Tl and 4 Cd, and corners with 8 Tl. Through its 8 Cl, Tl2 shares faces with 2 Tl, edges with 3 Tl and 6 Cd, and corners with 8 Tl. Through its 5 Cl, Cd shares edges with 8 Tl, and corners with 3 Cd (Cd–Cl–Cd 113 to 180°).", "No moments survive from a start with parallel spins.", "The band gap is indirect, from the zone-boundary point k = (0, 0, 0.5) to Γ. The least direct gap lies at Γ. Here k is in the reciprocal axes of the conventional cell."], "on_the_method": {"known_error": "On compounds with a large volume per atom in our tests, it missed measured formation enthalpies by 0.06 eV per atom and volumes by 1.7% on average. Its competing phases and elements may have used any of our builds. Put on one zero, their energies agreed within 0.13 meV per atom in nine of ten, but about one magnetic run in fifty ended in another state."}}, "run_times": {"relaxation_and_ground_state": ["The learned potential PET-MAD, first guess at the structure, which DFT may not use (24 atoms): 14 s on 4 vCPUs (Intel Xeon).", "Our DFT code, r²SCAN+rVV10 single point, 2 runs (24 atoms, 12 k-points): 27 s and 50 s (spin-polarised) on 4 vCPUs (Intel Xeon).", "Our DFT code, r²SCAN+rVV10 relaxation, 2 runs (24 atoms): 24 s (12 k-points, 7 steps) and 25 s (72 k-points, 2 steps) on 16 vCPUs (Intel Xeon).", "Our DFT code, r²SCAN+rVV10 single point with band energies, 2 runs (24 atoms, 20 k-points): 21 s (bands at 54 k-points) and 23 s (bands at 38 k-points) on 16 vCPUs (Intel Xeon).", "Our DFT code, r²SCAN+rVV10+SOC single point with band energies (24 atoms, 12 k-points, bands at 10 k-points): 18 s on 16 vCPUs (AMD EPYC).", "Together these used 36 vCPU-minutes."]}}